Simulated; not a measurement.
{"formula": "BiFeO4", "space_group": "I4_1md", "property": "dielectric response", "method": {"name": "PBEsol+U (U = 3.5 eV on Fe) perturbation theory, at 0 K", "program": "dft", "known_error": "In our tests of PBEsol on magnetic insulators, nearly all with a U, the electronic permittivity was typically 17% above the measured one (17 crystals, whose mean errors ran from 5 to 40%), and the static one typically 15% off, mostly too high, and at worst by about 43% (19, many measured at room temperature)."}, "notes": ["The values leave out spin–orbit coupling.", "The remaining notes are on the crystal's structure and ground state.", "In our tests on oxides, the gap in r²SCAN with a U missed measured ones by 0.5 eV on average, and was about as often too wide as too narrow.", "r²SCAN+U can choose the wrong magnetic order, or give one to a crystal that really has none."], "structure": {"cell": {"a": 6.758, "c": 6.381}, "sites": [["Bi", "4a", 0, 0, 0], ["Fe", "4a", 0, 0, 0.4835], ["O", "8b", 0, 0.3015, 0.5004], ["O", "8b", 0, 0.3111, 0.9858]], "relaxed_in": "r²SCAN+U (U = 2.5 eV on Fe)", "starting_structure": "a calculated one from the Open Quantum Materials Database"}, "values": {"static_permittivity": null, "electronic_permittivity": null, "ionic_permittivity": null, "refractive_index": null, "principal_refractive_indices": null, "birefringence": null, "reflectance_below_the_gap": null, "electronic_polarisability_Å3_per_formula_unit": null, "static_permittivity_tensor": null, "electronic_permittivity_tensor": null, "born_charges_e": null, "infrared_active_frequencies_cm-1": null, "permittivity_that_each_adds": null, "other_optical_frequencies_cm-1": null, "highest_polar_longitudinal_frequency_cm-1": null}, "ground_state": {"method": "r²SCAN+U", "program": "dft", "energy_above_hull_meV_per_atom": 43, "magnetic_order": "antiferromagnetic"}, "notes_on_the_results": {"notes": ["No permittivity is given. In r²SCAN+U the gap is under 0.3 eV, so the crystal was relaxed again in PBEsol+U, with a U of 3.5 eV on Fe. These results are for that crystal, and the structure that is given is the one from which it began. The new cell is 0.3% larger. In PBEsol+U the crystal has no gap, so it screens a steady field completely."]}, "run_times": {"this_property": ["PBEsol+U single point, 4 runs (12 atoms, spin-polarised): from 10 s to 15 s (both of those: 4×4×4 k-mesh) on 4 vCPUs, summing to 49 s.", "PBEsol+U single point (12 atoms, 9×9×9 k-mesh, spin-polarised): 17 s on 16 vCPUs (AMD EPYC).", "PBEsol+U search for the lowest filling of the orbitals, 2 runs (12 atoms, 3×3×3 k-mesh, spin-polarised, light settings): 7 to 12 s each on 4 vCPUs.", "PBEsol+U relaxation (12 atoms, 256 k-points, spin-polarised, 6 steps): 22 s on 16 vCPUs (AMD EPYC).", "PBEsol+U single point with band energies, 4 runs (12 atoms, 9×9×9 k-mesh, spin-polarised): from 17 s (bands at 35 k-points) to 66 s (bands at 791 k-points) on 16 vCPUs (AMD EPYC), summing to 2.2 min.", "Together these used 51 vCPU-minutes."]}}